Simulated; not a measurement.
{"formula": "Er2B2O5Cl2", "space_group": "Pbam", "property": "band gap", "method": {"name": "HSE06, without phonons or spin–orbit coupling", "program": "our DFT code", "known_error": "In our tests on 19 crystals other than halides to which it gave over 6 eV, HSE06 missed the measured gap, mostly an edge of absorption, by 0.65 eV on average, and was usually too narrow."}, "notes": ["Real 4f levels can lie within the gap, and absorb light below it.", "The remaining notes are on the crystal's structure and ground state.", "Er is calculated as trivalent, with its 4f electrons held in the core, so their moment and levels are left out. Its PAW file is pslibrary's, regenerated with an added f projector that was set by agreement with VASP."], "structure": {"cell": {"a": 9.99, "b": 14.765, "c": 5.257}, "sites": [["Er", "4g", 0.0299, 0.1211, 0], ["Er", "4g", 0.07, 0.6087, 0], ["B", "4g", 0.1972, 0.2669, 0], ["B", "4g", 0.2446, 0.9342, 0], ["O", "4g", 0.0617, 0.2757, 0], ["O", "4g", 0.128, 0.4634, 0], ["O", "4g", 0.1335, 0.9876, 0], ["O", "4g", 0.2125, 0.84, 0], ["O", "4g", 0.2425, 0.1803, 0], ["Cl", "4h", 0.0097, 0.1309, 0.5], ["Cl", "4h", 0.0859, 0.6108, 0.5]], "relaxed_in": "r²SCAN", "starting_structure": "a measured one from the Crystallography Open Database"}, "values": {"band_gap_eV": 6.62, "gap_type": "direct", "valence_top_at": "Γ", "conduction_bottom_at": "Γ", "least_direct_gap_eV": 6.62}, "ground_state": {"method": "r²SCAN", "program": "our DFT code", "energy_above_hull_meV_per_atom": 6, "band_gap_eV": 5.7, "magnetic_order_without_4f_moments": "none"}, "run_times": {"this_property": ["Our DFT code, HSE06 single point with band energies (44 atoms, 8 k-points, bands at 5 k-points): 4.0 min on 32 vCPUs (AMD EPYC)."]}}